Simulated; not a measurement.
{"formula": "FeSb2S4", "space_group": "Pnma", "property": "surface energy and band edges", "of": {"face": "(1 0 2)", "termination": "Sb, with S at 0.13 Å beneath it as cut"}, "method": {"name": "r²SCAN on a slab, with HSE06 for the band edges that are marked so", "program": "dft", "known_error": "Magnets with a gap are untested, and on ten faces of other crystals ionisation energies were on average 0.8 eV too low in r²SCAN and 0.4 eV off in HSE06, and up to 1.7 and 1.1 too low."}, "notes": ["The slab was started in the crystal's magnetic order, and no other was tried at the face.", "The band edges are the crystal's own, and leave out the face's states in the gap.", "The moments are sizes, for each element's outermost atoms, however deep those lie. Each is within a sphere whose radius is about 0.4 of its atom's shortest bond, so a change in that bond at the face changes the value by that alone.", "The cut breaks 3.9 Sb–S (2.95 Å) and 2.0 Fe–S (2.40 Å) bonds per nm², for the two new faces together.", "The slab's atoms weren't shaken in DFT, so any distortion that orders the orbitals at the face may have been missed. In our tests with a U on six faces whose ions have a choice of orbitals, shaking lowered two surface energies, by 12 and 23%.", "The slab is bare and stoichiometric. A learned potential (PET-OMat) chose its cut and starting positions, from which r²SCAN relaxed it, with its middle held. A reconstruction may have been missed.", "The values leave out spin–orbit coupling.", "The remaining notes are on the crystal's structure and ground state.", "r²SCAN can choose the wrong magnetic order, or give one to a crystal that really has none."], "caution": "The crystal's structure or ground state is in some doubt; see the notes after the results.", "structure": {"cell": {"a": 11.589, "b": 3.753, "c": 14.387}, "sites": [["Fe", "4c", 0.1818, 0.25, 0.1656], ["Sb", "4c", 0.0386, 0.25, 0.6183], ["Sb", "4c", 0.3576, 0.25, 0.4392], ["S", "4c", 0.0737, 0.25, 0.3077], ["S", "4c", 0.201, 0.25, 0.7257], ["S", "4c", 0.2711, 0.25, 0.0081], ["S", "4c", 0.4506, 0.25, 0.5951]], "relaxed_in": "r²SCAN", "starting_structure": "a measured one from the Crystallography Open Database", "slab": {"atoms": 168, "thickness_A": 18.3, "surface_cell": {"a": 7.51, "b": 27.28, "gamma": 90.0}}}, "values": {"surface_energy_J_per_m2": 0.23, "ionisation_energy_eV": 4.8, "electron_affinity_eV": 4.18, "ionisation_energy_hse06_eV": 5.58, "electron_affinity_hse06_eV": 3.83, "gap_at_face_eV": 0.22, "filled_surface_states_above_valence_top_eV": 0.25, "empty_surface_states_below_conduction_bottom_eV": 0.15, "tensile_surface_stress_averaged_over_directions_N_per_m": 0.2, "outer_atoms_move_out_from_slab_middle_A": {"Sb": -0.06}, "moment_within_spheres_of_topmost_atoms_μB": {"Fe": 3.32}, "their_moment_within_spheres_in_the_crystal_μB": {"Fe": 3.37}}, "ground_state": {"method": "r²SCAN", "program": "dft", "energy_above_hull_meV_per_atom": 37, "magnetic_order": "antiferromagnetic"}, "notes_on_the_results": {"notes": ["The remaining notes are on the crystal's structure and ground state.", "Without a U, the gap in r²SCAN of a compound with moments on an open d shell can be several times too narrow."]}, "run_times": {"this_property": ["The learned potential PET-OMat, first guess at the structure, which DFT may not use (56 atoms): 8 s on 4 vCPUs (AMD EPYC).", "The learned potential PET-OMat, screening and relaxations of candidate slabs, 6 runs: from 8 s (at most 96 atoms) to 11 min (at most 200 atoms, 10 faces) on 16 vCPUs (AMD EPYC), summing to 21 min.", "r²SCAN relaxation in a fixed cell, 5 runs (spin-polarised, cell with vacuum): from 88 s (56 atoms, 6 k-points, 10 steps) to 13 min (168 atoms, 3 k-points, 11 steps) on 16 vCPUs (AMD EPYC), summing to 30 min.", "r²SCAN relaxation in a fixed cell (280 atoms, 3 k-points, spin-polarised, cell with vacuum, 8 steps): 16 min on 32 vCPUs (AMD EPYC).", "r²SCAN single point, 10 runs (spin-polarised): from 51 s (56 atoms, 36 k-points) to 8.7 min (168 atoms, 4 k-points, cell with vacuum) on 16 vCPUs (AMD EPYC), summing to 34 min.", "r²SCAN single point (280 atoms, 4 k-points, spin-polarised, cell with vacuum): 6.9 min on 32 vCPUs (AMD EPYC).", "r²SCAN single point with band energies, 4 runs (spin-polarised): from 20 s (56 atoms, 8 k-points, bands at 1 k-point) to 17 min (168 atoms, 8 k-points, bands at 11 k-points, cell with vacuum) on 16 vCPUs (AMD EPYC), summing to 26 min.", "r²SCAN single point with band energies (280 atoms, 4 k-points, bands at 11 k-points, spin-polarised, cell with vacuum): 12 min on 32 vCPUs (AMD EPYC).", "HSE06 single point with band energies (56 atoms, 4 k-points, bands at 2 k-points, spin-polarised): 2.0 min on 32 vCPUs (AMD EPYC).", "HSE06 single point (56 atoms, 6 k-points, spin-polarised, cell with vacuum): 11 min on 16 vCPUs (AMD EPYC).", "HSE06 single point (112 atoms, 3 k-points, spin-polarised, cell with vacuum): 19 min on 32 vCPUs (AMD EPYC).", "Together these used 62 vCPU-hours.", "These runs were for 3 cuts of its faces together."]}}